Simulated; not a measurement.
{"formula": "Sr2Rh5Bi4", "space_group": "Fmmm", "property": "electric field gradients and quadrupole couplings", "method": {"name": "r²SCAN", "program": "dft", "known_error": "In our tests on 74 crystals, 83 quadrupole couplings of various elements lay typically 10% from the measured ones, and within 25% four times in five, though small ones can be far off."}, "notes": ["The gradients are for atoms at rest. Vzz is the tensor's principal value of largest size. A coupling is the size of eQVzz/h, for the isotope's tabulated quadrupole moment Q (Stone, IAEA, INDC(NDS)-0833, 2021, and for Bi arXiv:2503.19488). A site's number counts its element's sites in the structure's order. The gradients are calculated with harder PAW data than usual, which can change the gradients at elements other than Bi by about a tenth.", "Spin–orbit coupling is left out, which can move the gradients at and beside Bi. In our tests it moved some heavy elements' by next to nothing, and Bi's in Bi₂Se₃ by over half."], "caution": "Some of these results are doubtful; see the notes after them.", "values": {"sites": {"Sr": {"Vzz_1e21_V_per_m2": 2.38, "asymmetry": 0.7, "isotope": "87Sr", "quadrupole_coupling_size_MHz": 17.5, "highest_NQR_line_MHz": 2.8}, "Rh1": {"Vzz_1e21_V_per_m2": -4.27, "asymmetry": 0.91}, "Rh2": {"Vzz_1e21_V_per_m2": -4.88, "asymmetry": 0.46}, "Rh3": {"Vzz_1e21_V_per_m2": 2.7, "asymmetry": 0.1}, "Bi": {"Vzz_1e21_V_per_m2": -40.7, "asymmetry": 0.58, "Vzz_axis": "at 39° to its shortest bond (to Rh)", "isotope": "209Bi", "quadrupole_coupling_size_MHz": 415, "highest_NQR_line_MHz": 67.3}}}, "structure": {"cell": {"a": 6, "b": 10.753, "c": 16.252}, "sites": [["Sr", "8i", 0, 0, 0.3769], ["Rh", "4a", 0, 0, 0], ["Rh", "8e", 0.25, 0.25, 0], ["Rh", "8f", 0.25, 0.25, 0.25], ["Bi", "16m", 0, 0.1618, 0.1272]], "relaxed_in": "r²SCAN", "starting_structure": "a calculated one from the Alexandria database"}, "ground_state": {"method": "r²SCAN", "program": "dft", "energy_above_hull_meV_per_atom": 112, "magnetic_order": "none"}, "notes_on_the_results": {"notes": ["By Löwdin's projections, Bi's p orbital along the axis of Vzz holds 1.18 electrons, and the two across it 1.06 each on average. These counts move charge from anions to cations, so they compare only between sites with like neighbours, and to about 0.03 electron. In our tests an imbalance of under 0.2 electron followed the gradient poorly.", "At Sr, Rh1, Rh2 and Rh3, a coarser mesh of k-points may change the gradient by up to a quarter, or by 0.04 × 10²¹ V/m² where it is small.", "Where the asymmetry is near 1, Vzz's sign and axis say little."]}, "run_times": {"this_property": ["r²SCAN single point with electric field gradients (11 atoms, 768 k-points, 800 eV cutoff): 80 s on 16 vCPUs (Intel Xeon).", "r²SCAN single point with electric field gradients (11 atoms, 324 k-points, 800 eV cutoff): 95 s on 4 vCPUs (Intel Xeon).", "r²SCAN single point (11 atoms, 324 k-points): 70 s on 4 vCPUs (Intel Xeon).", "Together these used 32 vCPU-minutes."]}}